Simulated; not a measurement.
{"formula": "RbCrSe2", "space_group": "R3m", "property": "effective masses", "method": {"name": "r²SCAN without spin–orbit coupling or phonons, as the bare bands' conductivity masses, averaged over each edge's carriers at 300 K", "program": "The DFT code and BoltzTraP2 26.3.1", "known_error": "We have no test on magnets, whose masses depend strongly on the functional."}, "notes": ["A carrier's mass is the harmonic mean over directions.", "The distance to the next band is the least at one k-point, among the states within 0.1 eV of the edge.", "A density-of-states mass is that of one band with both spins which would hold as many carriers.", "Spin–orbit coupling splits a degenerate valence top, and can make the holes' density-of-states mass lighter.", "The moments are held in their order, which a real crystal may have lost at 300 K. Another order, even of nearly the same energy, can halve or double a heavy mass.", "Values are capped at 50 mₑ. A heavier mass is only rough, and the interpolation's noise can make it far too light.", "Coordinates of k are in the reciprocal axes of the conventional cell.", "The remaining notes are on the crystal's structure and ground state.", "r²SCAN can choose the wrong magnetic order, or give one to a crystal that really has none."], "caution": "The crystal's structure or ground state is in some doubt; see the notes after the results.", "structure": {"cell": {"a": 3.85, "c": 23.262}, "sites": [["Rb", "3a", 0, 0, 0], ["Cr", "3a", 0, 0, 0.1682], ["Se", "3a", 0, 0, 0.5586], ["Se", "3a", 0, 0, 0.7773]], "relaxed_in": "r²SCAN", "starting_structure": "a calculated one from the Materials Project"}, "values": {"electron_mass_mₑ": 0.52, "electron_masses_by_direction_mₑ": {"in the ab plane": 0.43, "along c": 0.88}, "electron_density_of_states_mass_mₑ": 1.1, "effective_density_of_conduction_states_at_300_K_per_cm3": 2.8e+19, "conduction_bottom_at": "near k = (0, 0.24, 1)", "distance_to_the_next_conduction_band_of_its_spin_eV": 0.77, "distance_to_the_conduction_bottom_of_the_other_spin_eV": 0.81, "hole_mass_mₑ": 2.7, "hole_masses_by_direction_mₑ": {"in the ab plane": 1.8, "along c": "over 50"}, "hole_density_of_states_mass_mₑ": 4.5, "effective_density_of_valence_states_at_300_K_per_cm3": 2.4e+20, "valence_top_at": "zone-boundary point k = (0, 0, 1.5)", "distance_to_the_next_valence_band_of_its_spin_eV": 0.0, "distance_to_the_valence_top_of_the_other_spin_eV": 0.12}, "ground_state": {"method": "r²SCAN", "program": "dft", "energy_above_hull_meV_per_atom": 0, "magnetic_order": "ferromagnetic", "kind_of_order_is_decided_in_this_method": false}, "notes_on_the_results": {"notes": ["Holes, whose edge lies at the zone-boundary point k = (0, 0, 1.5): 1.80 mₑ in the ab plane and 63 along c, with a harmonic mean of 2.66. Their density-of-states mass, that of one band with both spins which would hold as many carriers as all their valleys do, is 4.51 mₑ. Two bands of one spin meet at the edge, to within 5 meV. The other spin's edge lies about 0.12 eV lower.", "The remaining notes are on the crystal's structure and ground state.", "The magnetic order is undecided, since the lowest states are too close to rank with confidence.", "The gap depends on the order: in r²SCAN and on the same k-points, another state, with opposed spins and no net moment, has a gap that is 0.14 eV wider.", "Without a U, the gap in r²SCAN of a compound with moments on an open d shell can be several times too narrow."]}, "run_times": {"this_property": ["r²SCAN single point with band energies, 3 runs (4 atoms, 400 k-points, spin-polarised): from 13 s (bands at 1 k-point) to 28 s (bands at 159 k-points) on 4 vCPUs (Intel Xeon), summing to 67 s.", "r²SCAN single point with band energies, 4 runs (4 atoms, 400 k-points, spin-polarised): from 9 s (bands at 252 k-points) to 11 s (bands at 320 k-points) on 16 vCPUs, summing to 41 s.", "BoltzTraP2, band interpolation and Boltzmann transport (4 atoms, 8 bands, 724 irreducible k-points): 47 s on 4 vCPUs (AMD EPYC).", "Together these used 19 vCPU-minutes."]}}